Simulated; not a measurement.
{"formula": "MoFeNi2", "space_group": "I4/mmm", "property": "magnetocrystalline anisotropy and orbital moments", "method": {"name": "r²SCAN with spin–orbit coupling, in the projected form, by second variation, summed by tetrahedra", "program": "dft", "known_error": "On 20 ferromagnetic metals in our tests, given their measured structures and orders, it had the measured easy direction for 16 and the anisotropy constant within a factor of two for 10, but another order can reverse its sign. r²SCAN has no unique form for spins that can tilt. On 60 random magnets with small cells, in the DFT code but with smearing, older PAW data and coarser k-meshes, the spin–orbit part in its multicollinear form, which we trust less, differed from the projected form's by a median of 21%, and had the other sign for 6. In the projected form, second variation came within 10% of self-consistent runs for 56 of the 58 of those that had both."}, "notes": ["The anisotropy field is 2K/M, the magnetic hardness is √(K/μ₀M²), and the bound on the energy product is for a coercivity as large as that field.", "The anisotropy is for 0 K, and includes the dipolar energy. We haven't tested the orbital moments against measurements.", "The remaining notes are on the crystal's structure and ground state.", "r²SCAN puts the magnetic metals Cr, Fe and Co too low in energy beside many of their compounds, so one that has been made can seem unstable, most of all where that element is among its competing phases.", "r²SCAN can give a metal moments that are too large, or that the real one lacks, and can choose the wrong order."], "structure": {"cell": {"a": 3.615, "c": 7.326}, "sites": [["Mo", "2a", 0, 0, 0], ["Fe", "2b", 0, 0, 0.5], ["Ni", "4d", 0, 0.5, 0.25]], "relaxed_in": "r²SCAN", "starting_structure": "a calculated one from the Alexandria database"}, "values": {"anisotropy_constant_MJ_per_m3": 1.72, "anisotropy_energy_meV_per_magnetic_atom": 0.51, "easy_axis": "c", "direction_is_clear_of_the_k_point_error": true, "anisotropy_field_T": 10, "magnetic_hardness_parameter": 3.45, "bound_on_the_energy_product_kJ_per_m3": 36, "spin_magnetisation_T": 0.43, "orbital_moments_μB": {"spins along c": {"Mo": 0.011, "Fe": 0.057, "Ni": 0.008}, "spins along a": {"Mo": 0.008, "Fe": 0.045, "Ni": 0.007}}}, "ground_state": {"method": "r²SCAN", "program": "dft", "energy_above_hull_meV_per_atom": 149, "magnetic_order": "ferrimagnetic"}, "notes_on_the_results": {"notes": ["Spin–orbit coupling is added to the collinear state by second variation. In r²SCAN the spin moments within atomic spheres are Mo −0.51, Fe 2.71, Ni −0.14 μB. The magnetic atoms are taken to be those of Fe.", "The easy axis is c. Spins at right angles to it, along a, cost 0.51 meV per magnetic atom more, so K = 1.72 MJ/m³, to within about 0.06 from the k-points and how they are summed.", "In meV per magnetic atom, the energy along a less that along c is made of +0.47 from spin–orbit coupling in second variation with smearing, +0.04 from removing the smearing and +0.01 from the dipolar fields between the atoms (without a sample's shape). Half the change in each element's spin–orbit energy is Mo +0.36, Fe +0.16, Ni −0.04. That splits what two elements cause together equally between them, and would add up to the first part if second order were exact.", "Orbital moments are means over a site's atoms, projected on orthogonalised (Löwdin) atomic orbitals, in second variation, and positive where parallel to the atom's spin.", "The dipolar part is summed over the spin density of the run without spin–orbit coupling. It leaves out each atom's field on itself, taking an atom to be all the points that lie nearest to it.", "In its projected form, r²SCAN sees the spin density only along the direction that is being tested, so a tilt of the spins away from that direction has no exchange field.", "The finest k-mesh has 6,912 points. The directions' energies are summed on it by tetrahedra, which have no smearing but converge more slowly with the k-mesh. The density, the spin and orbital moments and the elements' shares have a Gaussian smearing of 0.1 eV. The PAW data and the cutoff, of 561 eV, are the defaults of the DFT code."]}, "run_times": {"this_property": ["r²SCAN single point (4 atoms, 864 k-points, spin-polarised): 13 s on 4 vCPUs (Intel Xeon).", "NumPy and SciPy, dipolar sum over the spin density: 2 s on 4 vCPUs (Intel Xeon).", "r²SCAN single point with force-theorem magnetic anisotropy, continued from the converged state (4 atoms, 864 k-points, 6,912-point k-mesh for the non-self-consistent bands, spin-polarised): 92 s on 4 vCPUs (Intel Xeon).", "Together these used 7.1 vCPU-minutes."]}}